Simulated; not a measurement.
{"formula": "Ag2VI3O11", "space_group": "Pbca", "property": "the band gap in LAK, TASK, mTASK or HLE17, semilocal stand-ins for a hybrid", "method": {"name": "a meta-GGA made for gaps, starting from the crystal as relaxed in r²SCAN+rVV10", "program": "VASP 6.6.1", "settings": {"functional": "TASK"}, "run_in": "TASK", "in_general": "Each meta-GGA is self-consistent on the ground state's structure and magnetic order, without spin–orbit coupling. Against measured gaps, our mean signed errors for s–p semiconductors and for insulators over 4.5 eV were: TASK +0.1 and −0.5 eV, mTASK +0.4 and +0.5, LAK −0.2 and −2.4, HLE17 −0.3 and −1.7, and r²SCAN −0.6 and −2.5. All were low for oxides with empty d shells, and TASK averaged −0.7 in oxides and fluorides. VASP gives the levels, and our own scripts find the band edges. Any check in GPAW calls Libxc through a wrapper of our own for LAK and HLE17, and makes some of its PAW files afresh."}, "values": {"band_gap_in_TASK_in_eV": 0.95, "excess_of_the_least_direct_gap_over_the_band_gap_in_TASK_in_eV": 0.02}, "structure": {"cell": {"a": 7.051, "b": 34.616, "c": 7.718}, "sites": [["Ag", "8c", 0.0482, 0.0821, 0.2363], ["Ag", "8c", 0.0458, 0.2387, 0.7816], ["V", "8c", 0.0406, 0.5819, 0.7823], ["I", "8c", 0.19, 0.6831, 0.0537], ["I", "8c", 0.1995, 0.6492, 0.5356], ["I", "8c", 0.2477, 0.0063, 0.0188], ["O", "8c", 0.0177, 0.121, 0.8743], ["O", "8c", 0.051, 0.6887, 0.4674], ["O", "8c", 0.0535, 0.5299, 0.8982], ["O", "8c", 0.0547, 0.038, 0.9518], ["O", "8c", 0.0704, 0.1865, 0.4116], ["O", "8c", 0.0814, 0.6066, 0.9556], ["O", "8c", 0.1834, 0.69, 0.8193], ["O", "8c", 0.2001, 0.6215, 0.3343], ["O", "8c", 0.2154, 0.5314, 0.2254], ["O", "8c", 0.2288, 0.7333, 0.1075], ["O", "8c", 0.2339, 0.0748, 0.6925]], "relaxed_in": "r²SCAN+rVV10", "starting_structure": "a measured one from the Crystallography Open Database"}, "notes_on_the_results": {"notes": ["Band gap in TASK, by VASP, on the structure that r²SCAN+rVV10 gave: 0.95 eV, indirect, from Γ to a point near k = (0.21, 0, 0). At their nearest, the two edges' k-points lie 0.19 Å⁻¹ apart. The least direct gap is 0.98 eV, at a point near k = (0.13, 0, 0). Here k is in the reciprocal axes of the conventional cell.", "Band gap in r²SCAN+rVV10 itself, by our DFT code in the ground state: 0.96 eV, indirect, from Γ to a point near k = (0.21, 0, 0)."]}, "run_times": {"this_calculation": ["VASP, TASK ground state and band-edge search, unfinished (136 atoms, 18 k-points): 8.6 h on 60 vCPUs (AMD EPYC).", "VASP, TASK ground state and band-edge search (136 atoms, 18 k-points): 6.8 h on 60 vCPUs (AMD EPYC).", "Together these used 927 vCPU-hours."]}}